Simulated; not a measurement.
{"series": "added X (17.3 per nm², or 2 for each (1×1) cell of the unreconstructed face), on bare NiAl(110)", "what_changes": "the halogen X", "about": "These values are gathered from the members' own records, and the series may have further members that aren't given here. A pair of members is compared in the methods that have both. The methods disagree on it if two put it in opposite orders, each by more than any stated margin, and it's otherwise too close to tell if one is within that margin. Signs are counted likewise. A percentage is null where the mean size is within the margin. Agreement between methods doesn't show that they're right.", "quantities": [{"quantity": "the mean energy of 1/2 X₂(g) → X(surface), in eV", "methods_and_checks": ["r²SCAN+rVV10, on the lowest structures that a search on learned potentials and DFT's relaxations found. A mean or a change counts from the starting surface. RPBE and rev-vdW-DF2 are single points on the r²SCAN+rVV10 structures and lattice, and of those only rev-vdW-DF2 has dispersion. The cell keeps the untreated lattice, so a modified layer can be strained. Energies have no zero-point, thermal or spin–orbit terms, and none is a barrier. Against measurements, r²SCAN+rVV10 overbound atoms on metals by a mean 12% of their bonds (28% for halogens), where RPBE erred by 5%, and its shifts of levels were off by 38%. Both missed our marks."], "members": [{"member": "F", "note": "Back bonds broken in the cell: 45. Added atoms that lie beneath a neighbour: 3. Atoms other than H, N, O, S and halogens that lie over 1.2 Å from the starting places that they best match: 6 Al (up to 5.6 Å; 4 lifted by over 1.5 Å, and at most 4.8) and 5 Ni (up to 4.7 Å). With so many moved, another matching of the atoms could give far fewer broken and new bonds. New bonds among the surface's own atoms: 23 Ni–Ni and 7 Al–Ni.", "r²SCAN+rVV10": -4.49, "RPBE": -3.89, "rev-vdW-DF2": -4.27}, {"member": "Cl", "note": "Back bonds broken in the cell: 25. Added atoms that lie beneath a neighbour: 6. Atoms other than H, N, O, S and halogens that lie over 1.2 Å from the starting places that they best match: 3 Al (up to 8.0 Å; 3 lifted by over 1.5 Å, and at most 6.4) and 3 Ni (up to 2.6 Å). New bonds among the surface's own atoms: 7 Ni–Ni and 1 Al–Ni. Its own record lists a doubt.", "r²SCAN+rVV10": -2.04, "RPBE": -1.48, "rev-vdW-DF2": -1.84}, {"member": "Br", "note": "Back bonds broken in the cell: 22. Added atoms that lie beneath a neighbour: 5. Atoms other than H, N, O, S and halogens that lie over 1.2 Å from the starting places that they best match: 3 Al (up to 6.6 Å; 3 lifted by over 1.5 Å, and at most 6.2) and 2 Ni (up to 2.6 Å). New bonds among the surface's own atoms: 5 Ni–Ni and 1 Al–Ni. Its own record lists a doubt.", "r²SCAN+rVV10": -1.57, "RPBE": -1.0, "rev-vdW-DF2": -1.41}], "agreement": {"margin": 0.03, "all methods": {"on_each_member's_sign": {"agree": 3, "disagree": 0}, "on_each_pair's_order": {"agree": 3, "disagree": 0}}, "RPBE against r²SCAN+rVV10": {"on_each_member's_sign": {"agree": 3, "disagree": 0}, "on_each_pair's_order": {"agree": 3, "disagree": 0}, "mean_difference": 0.577, "mean_absolute_difference_as_percent_of_the_mean_size": 21.4, "mean_absolute_difference_in_changes_between_members_as_percent_of_their_mean_size": 1.4}, "rev-vdW-DF2 against r²SCAN+rVV10": {"on_each_member's_sign": {"agree": 3, "disagree": 0}, "on_each_pair's_order": {"agree": 3, "disagree": 0}, "mean_difference": 0.193, "mean_absolute_difference_as_percent_of_the_mean_size": 7.2, "mean_absolute_difference_in_changes_between_members_as_percent_of_their_mean_size": 2.1}}}, {"quantity": "the change of the work function, in eV", "methods_and_checks": ["r²SCAN+rVV10, on the lowest structures that a search on learned potentials and DFT's relaxations found. A mean or a change counts from the starting surface. RPBE and rev-vdW-DF2 are single points on the r²SCAN+rVV10 structures and lattice, and of those only rev-vdW-DF2 has dispersion. The cell keeps the untreated lattice, so a modified layer can be strained. Energies have no zero-point, thermal or spin–orbit terms, and none is a barrier. Against measurements, r²SCAN+rVV10 overbound atoms on metals by a mean 12% of their bonds (28% for halogens), where RPBE erred by 5%, and its shifts of levels were off by 38%. Both missed our marks. A rebuilt layer's shift of levels depends on the structure that its search ended in, which all the methods share. In 76 such layers a second search moved it by a mean 22% (0.24 eV) in r²SCAN+rVV10, and by up to 2 eV, with a change of sign. It moved 78 plain overlayers' shifts by a mean 4%, and seven of those by 0.05 to 0.5 eV."], "members": [{"member": "F", "r²SCAN+rVV10": 0.8, "RPBE": 0.84, "rev-vdW-DF2": 0.87}, {"member": "Cl", "note": "Its own record lists a doubt.", "r²SCAN+rVV10": 1.32, "RPBE": 1.38, "rev-vdW-DF2": 1.38}, {"member": "Br", "note": "Its own record lists a doubt.", "r²SCAN+rVV10": 2.06, "RPBE": 1.98, "rev-vdW-DF2": 1.93}], "agreement": {"margin": 0.03, "all methods": {"on_each_member's_sign": {"agree": 3, "disagree": 0}, "on_each_pair's_order": {"agree": 3, "disagree": 0}}, "RPBE against r²SCAN+rVV10": {"on_each_member's_sign": {"agree": 3, "disagree": 0}, "on_each_pair's_order": {"agree": 3, "disagree": 0}, "mean_difference": 0.00667, "mean_absolute_difference_as_percent_of_the_mean_size": 4.3, "mean_absolute_difference_in_changes_between_members_as_percent_of_their_mean_size": 11.1}, "rev-vdW-DF2 against r²SCAN+rVV10": {"on_each_member's_sign": {"agree": 3, "disagree": 0}, "on_each_pair's_order": {"agree": 3, "disagree": 0}, "mean_difference": 0.0, "mean_absolute_difference_as_percent_of_the_mean_size": 6.2, "mean_absolute_difference_in_changes_between_members_as_percent_of_their_mean_size": 15.9}}}, {"quantity": "the energy to take off NiX₂(g), in eV", "methods_and_checks": ["r²SCAN+rVV10. Each value is one local removal from the lowest structure that a search found, with ligands from within 5 Å. What stays behind was only relaxed, so a value is an upper bound, and can jump by several eV between members with the atom that was within reach and how well its hole heals. All the methods share those structures, so their agreement doesn't make such a jump a trend in etching. None has been checked against a measurement. RPBE and rev-vdW-DF2 are single points on the r²SCAN+rVV10 structures and lattice, and of those only rev-vdW-DF2 has dispersion. The cell keeps the untreated lattice, so a modified layer can be strained. Energies have no zero-point, thermal or spin–orbit terms, and none is a barrier."], "members": [{"member": "F", "note": "Bonds cut: 5 Ni–Ni, 3 Al–Ni and 4 Al–F. It had none of its 2 ligands, and took 2 from other atoms. With the rest in its lowest known form it would be 6.52 eV in r²SCAN+rVV10.", "r²SCAN+rVV10": 7.53, "RPBE": 5.82, "rev-vdW-DF2": 7.39}, {"member": "Cl", "note": "Bonds cut: 3 Ni–Ni, 1 Al–Ni and 2 Al–Cl. It had 2 of its 2 ligands already. With the rest in its lowest known form it would be 4.20 eV in r²SCAN+rVV10. Its own record lists a doubt.", "r²SCAN+rVV10": 4.53, "RPBE": 2.73, "rev-vdW-DF2": 4.45}, {"member": "Br", "note": "Bonds cut: 4 Al–Ni, 1 Ni–Ni and 2 Al–Br. It had 1 of its 2 ligands, and took 1 from other atoms. Its own record lists a doubt.", "r²SCAN+rVV10": 2.73, "RPBE": 0.91, "rev-vdW-DF2": 2.95}], "agreement": {"margin": 0.03, "all methods": {"on_each_member's_sign": {"agree": 3, "disagree": 0}, "on_each_pair's_order": {"agree": 3, "disagree": 0}}, "RPBE against r²SCAN+rVV10": {"on_each_member's_sign": {"agree": 3, "disagree": 0}, "on_each_pair's_order": {"agree": 3, "disagree": 0}, "mean_difference": -1.78, "mean_absolute_difference_as_percent_of_the_mean_size": 36.0, "mean_absolute_difference_in_changes_between_members_as_percent_of_their_mean_size": 2.3}, "rev-vdW-DF2 against r²SCAN+rVV10": {"on_each_member's_sign": {"agree": 3, "disagree": 0}, "on_each_pair's_order": {"agree": 3, "disagree": 0}, "mean_difference": 0.0, "mean_absolute_difference_as_percent_of_the_mean_size": 3.0, "mean_absolute_difference_in_changes_between_members_as_percent_of_their_mean_size": 7.5}}}, {"quantity": "the energy to take off AlX₃(g), in eV", "methods_and_checks": ["r²SCAN+rVV10. Each value is one local removal from the lowest structure that a search found, with ligands from within 5 Å. What stays behind was only relaxed, so a value is an upper bound, and can jump by several eV between members with the atom that was within reach and how well its hole heals. All the methods share those structures, so their agreement doesn't make such a jump a trend in etching. None has been checked against a measurement. RPBE and rev-vdW-DF2 are single points on the r²SCAN+rVV10 structures and lattice, and of those only rev-vdW-DF2 has dispersion. The cell keeps the untreated lattice, so a modified layer can be strained. Energies have no zero-point, thermal or spin–orbit terms, and none is a barrier."], "members": [{"member": "F", "note": "Bonds cut: 4 Al–F. It had 3 of its 3 ligands already.", "r²SCAN+rVV10": 3.45, "RPBE": 1.48, "rev-vdW-DF2": 2.66}, {"member": "Cl", "note": "Bonds cut: 2 Al–Cl. It had 3 of its 3 ligands already. Its own record lists a doubt.", "r²SCAN+rVV10": 1.25, "RPBE": -0.09, "rev-vdW-DF2": 1.14}, {"member": "Br", "note": "Bonds cut: 2 Al–Br. It had 3 of its 3 ligands already. Its own record lists a doubt.", "r²SCAN+rVV10": 0.83, "RPBE": -1.14, "rev-vdW-DF2": 0.64}], "agreement": {"margin": 0.03, "all methods": {"on_each_member's_sign": {"agree": 1, "disagree": 2}, "on_each_pair's_order": {"agree": 3, "disagree": 0}}, "RPBE against r²SCAN+rVV10": {"on_each_member's_sign": {"agree": 1, "disagree": 2}, "on_each_pair's_order": {"agree": 3, "disagree": 0}, "mean_difference": -1.76, "mean_absolute_difference_as_percent_of_the_mean_size": 95.5, "mean_absolute_difference_in_changes_between_members_as_percent_of_their_mean_size": 24.0}, "rev-vdW-DF2 against r²SCAN+rVV10": {"on_each_member's_sign": {"agree": 3, "disagree": 0}, "on_each_pair's_order": {"agree": 3, "disagree": 0}, "mean_difference": -0.363, "mean_absolute_difference_as_percent_of_the_mean_size": 19.7, "mean_absolute_difference_in_changes_between_members_as_percent_of_their_mean_size": 26.0}}}, {"quantity": "the energy to take off Ni(g), in eV", "methods_and_checks": ["r²SCAN+rVV10. Each value is one local removal from the lowest structure that a search found, with ligands from within 5 Å. What stays behind was only relaxed, so a value is an upper bound, and can jump by several eV between members with the atom that was within reach and how well its hole heals. All the methods share those structures, so their agreement doesn't make such a jump a trend in etching. None has been checked against a measurement. RPBE and rev-vdW-DF2 are single points on the r²SCAN+rVV10 structures and lattice, and of those only rev-vdW-DF2 has dispersion. The cell keeps the untreated lattice, so a modified layer can be strained. Energies have no zero-point, thermal or spin–orbit terms, and none is a barrier."], "members": [{"member": "Cl", "note": "Bonds cut: 3 Ni–Ni, 1 Al–Ni and 2 Ni–Cl. Its own record lists a doubt.", "r²SCAN+rVV10": 5.08, "RPBE": 4.2, "rev-vdW-DF2": 4.98}, {"member": "Br", "note": "Bonds cut: 5 Al–Ni and 2 Ni–Br. Its own record lists a doubt.", "r²SCAN+rVV10": 4.96, "RPBE": 4.21, "rev-vdW-DF2": 4.99}], "agreement": {"margin": 0.03, "all methods": {"on_each_member's_sign": {"agree": 2, "disagree": 0}, "on_each_pair's_order": {"agree": 0, "disagree": 0, "too_close_to_tell": 1}}, "RPBE against r²SCAN+rVV10": {"on_each_member's_sign": {"agree": 2, "disagree": 0}, "on_each_pair's_order": {"agree": 0, "disagree": 0, "too_close_to_tell": 1}, "mean_difference": -0.815, "mean_absolute_difference_as_percent_of_the_mean_size": 16.2, "mean_absolute_difference_in_changes_between_members_as_percent_of_their_mean_size": 108.3}, "rev-vdW-DF2 against r²SCAN+rVV10": {"on_each_member's_sign": {"agree": 2, "disagree": 0}, "on_each_pair's_order": {"agree": 0, "disagree": 0, "too_close_to_tell": 1}, "mean_difference": -0.035, "mean_absolute_difference_as_percent_of_the_mean_size": 1.3, "mean_absolute_difference_in_changes_between_members_as_percent_of_their_mean_size": 108.3}}}]}